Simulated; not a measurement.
{"property": "binding of a point defect to a dislocation", "host": "GaAs", "host_structure": "zinc-blende", "dislocation": "90° Shockley partial", "burgers_vector": "1/6⟨112⟩, 2.31 Å long", "line": "⟨110⟩", "glide_plane": "{111}", "core": "As core", "form": "glide set, with the double-period reconstruction", "defect": "Zn in place of Ga", "series": ["Substitutes for Ga, and its vacancy, at the 90° Shockley partial (As core; double period) in GaAs, by defect", "Zn in place of Ga at the dislocations of GaAs, by dislocation"], "definition": "The defect's energy in the perfect crystal less that at its best place found at the core, each over the same cell without it, so that a positive value means attraction. The defect is defined by the atoms added and removed, and may take any shape. The main value has the Fermi level at the middle of each method's own gap, and on each side the charge that HSE06 makes stable there, among those found. The cores' own bands keep their filling.", "cell": "A periodic cell of 576 atoms, 16.0 Å long along the line, has two straight dislocations of opposite sign, joined by a ribbon of intrinsic stacking fault. Each lies 20 Å from the nearest other, and the cell was strained to cancel its mean stress, except along the line. The two cores are chemically unlike, and can carry opposite charges, which shifts each one's electrostatic potential. One dislocation takes the defect.", "method": "Plane-wave PAW DFT in our DFT code, at 0 K, with no vibrations or spin–orbit coupling. Every run has a cutoff of 330 eV (the middle of its fade, and below the program's default for many elements), with our DFT code's larger frozen core for As, and Gaussian smearing of 0.01 eV. r²SCAN relaxed the structures, at its own lattice. The values in HSE06 and a dielectric-dependent r²SCAN hybrid (8.6% exact exchange, which is 1/ε∞ in r²SCAN) are single points on those. Each supercell's energy follows our DFT code's search for lower electronic states, magnetic ones included. The reference is a perfect supercell of 576 atoms with the same length along the line. Forces are under 0.02 eV/Å, at the k-point (¼, ¼, ¼). Charged cells have Kumagai and Oba's correction, with r²SCAN's static permittivity (a mean of 13.7), and the two cells are aligned by the potential at the atoms farthest from the cores. A charge counts only where our own test finds its carriers bound to the defect, and not spread through the cell or along a core. A carrier that only a hybrid's own relaxation would trap is missed.", "search": "At the core the learned potential PET-MAD made 65 relaxations, from unlike sites and from random leaps. At each charge of the main search another learned potential relaxed 45 starts. DFT relaxed 22 structures: the lowest of those and some sites picked for their strain or bonding, and at other charges its own lowest and some with a bond opened. The perfect crystal was searched likewise, with 3 in DFT.", "known_errors": "This kind of calculation missed its small check against measurements. In Si, r²SCAN binds neutral O 44% and neutral B 90% more strongly than measured, and neutral Au 53% more weakly, though measurements average over sites. A weaker check of sites, mostly against images of nitride alloys, passed with 9 of 10: in eight cases in GaN, AlN and diamond (four from one experiment) r²SCAN puts the solute on the observed side of the core, as its size alone would, and in GaN it picks the dislocation that gathers more Al, but not the one that gathers more Mg. Binding energies in other hosts, and the charge levels, are unchecked. In 15 repeats, a cell with 1.8 times the atoms changed r²SCAN's binding by 0.025 eV (3%) on average, and by up to 0.08 eV (20%) for a charged dopant in GaAs. In 5, a longer line changed it by 0.016 eV (1%) on average. In 29 random cases, two searches from different seeds, one twice as wide and neither with exchanges of atoms, gave main values within 0.05 eV in 25. For a vacancy and an interstitial in SiC they differed by 0.6 and 0.7 eV (19 and 66%). In 6 cases the energy at some charge differed by over 0.1 eV, so the other charges and the levels are less sure. On 67 bindings in 14 semiconductors, r²SCAN in VASP differed by 0.024 eV (2%) on average, and at most by 0.18 eV (43%), for Cu in InP. That leaves out five in which VASP ended in another spin state, and those in which it gave no value. In 58 tests of r²SCAN, PBEsol and RPBE on small cells, these settings gave forces within 0.5% of those at 600 eV with the default cores.", "doubts": ["A charged defect's binding here includes the electrostatic potential of a charged line, which depends on the distance to the other core, and in a real crystal on its screening."], "charge": {"at_the_core": -1, "in_the_perfect_crystal": -1}, "binding_energy_eV": {"r²SCAN": 0.54, "HSE06": 0.59, "dielectric-dependent r²SCAN hybrid": 0.57}, "agreement": "All find attraction. They span 0.05 eV, or 9% of their mean size.", "by_charge": {"+1": {"r²SCAN at the core": "leaves holes in a band", "r²SCAN in the perfect crystal": "leaves holes in a band"}, "0": {"r²SCAN at the core": "leaves holes in a band", "r²SCAN in the perfect crystal": "leaves holes in a band"}, "−1": {"r²SCAN at the core": "4 As at 2.44–2.52 Å, 0.0 μB", "r²SCAN in the perfect crystal": "4 As at 2.43–2.44 Å, 0.0 μB", "binding_eV": {"r²SCAN": 0.54, "HSE06": 0.59}}, "−2": {"r²SCAN at the core": "4 As at 2.40–2.55 Å, 1.0 μB, but not stable while the clean core is neutral, so the core itself may hold these carriers", "r²SCAN in the perfect crystal": "not calculated"}, "−3": {"r²SCAN at the core": "4 As at 2.40–2.55 Å, 0.0 μB, but not stable while the clean core is neutral, so the core itself may hold these carriers", "r²SCAN in the perfect crystal": "not calculated"}}, "charge_levels": {"about": "Transitions between the charges that count, in eV above the perfect crystal's valence edge, so with no shallow, hydrogen-like ones. HSE06 has only the charges that r²SCAN makes stable in or near its gap, at the core or in the crystal. The core's are given only within the window in which the clean core stays neutral, as judged by the clean array's bands and by opening a bond to trap two carriers. Here it's narrowed by a deeper trap, which separate runs found by relaxing a guest's charged form without the guest.", "r²SCAN": {"crystal's_gap": 0.96, "in_the_perfect_crystal": "none found", "window": [0.2, 0.51], "at_the_core": "none found", "binding_eV_with_the_Fermi_level_at_the_window's_ends": [0.54, 0.54]}, "HSE06": {"crystal's_gap": 1.36, "in_the_perfect_crystal": "none found", "window": [0.25, 0.78], "at_the_core": "none found", "binding_eV_with_the_Fermi_level_at_the_window's_ends": [0.59, 0.59]}}, "by_place": {"about": "r²SCAN's binding at each unlike place that it relaxed, with the charge −1 there and in the perfect crystal.", "columns": ["x from the core's middle (Å)", "y", "the clean site's volume (% over the crystal's)", "nearest atoms", "binding (eV)"], "rows": [[-0.5, 0.5, 3.0, "4 As at 2.44–2.52 Å", 0.54], [1.0, 0.6, 3.0, "4 As at 2.43–2.50 Å", 0.53], [-3.7, 0.5, 5.6, "4 As at 2.41–2.55 Å", 0.49], [2.6, 3.6, 6.0, "4 As at 2.45–2.56 Å", 0.42], [-2.1, -6.3, -3.8, "4 As at 2.39–2.41 Å", 0.06], [-11.3, -9.4, 0.1, "4 As at 2.43–2.44 Å", 0.01, "between the dislocations"]]}, "structures_in_r²SCAN": {"about": "Of the main states. Atoms are given in Å from the guest, with z along the line, and at the core y normal to {111}. The crystal's nearest neighbours are 2.45 Å apart. A Löwdin charge depends on its basis, and suits only a comparison of the two places.", "clean_core": {"period_ang": 8.02, "in_8.02_ang_of_line": {"rings_of_3_4_5_or_7_atoms": {"5": 4, "7": 8}, "atoms_without_their_four_usual_neighbours": {"As bonded to 1 As and 3 Ga": 4}}, "shortest_and_longest_bonds_ang": {"Ga–As": [2.39, 2.58], "As–As": [2.51, 2.51]}, "least_and_greatest_bond_angle_deg": [94, 133]}, "at_the_core": {"ang_from_the_core's_middle": 0.7, "side": "away from the extra half-plane (stretched)", "clean_site's_Voronoi_volume_percent_over_the_crystal's": 3.0, "clean_site's_neighbours": {"As": 4}, "electron's_potential_energy_at_the_clean_site_over_the_far_atoms'_eV": -0.47, "nearest_atoms": "4 As at 2.44–2.52 Å", "ang_off_its_site": 0.05, "host_atoms_that_moved_over_0.3_bonds": 0, "Lowdin_charge_e": 1.24, "moment_added_to_the_cell_muB": 0.0, "charge_correction_eV": 0.05, "atoms": ["Zn 0.00 0.00 0.00", "As 1.36 -1.02 -1.75", "As -2.21 -0.92 -0.54", "As 0.71 2.34 -0.37", "As 0.09 -1.04 2.29", "Ga -0.43 3.18 1.60", "Ga -3.38 -0.04 1.38", "As 3.67 -1.04 -0.78", "Ga 0.61 -3.43 1.78", "Ga -0.42 3.20 -2.38", "As -2.87 2.39 1.52", "Ga -3.13 -0.03 -2.57", "As -2.21 -1.05 3.28", "Ga 0.84 -3.40 -2.28", "Ga 1.48 -0.01 3.97", "Ga -2.58 -3.33 -0.48", "Ga 1.52 -0.01 -4.02"]}, "in_the_perfect_crystal": {"nearest_atoms": "4 As at 2.43–2.44 Å", "ang_off_its_site": 0.0, "host_atoms_that_moved_over_0.3_bonds": 0, "Lowdin_charge_e": 1.26, "moment_added_to_the_cell_muB": 0.0, "charge_correction_eV": 0.06, "atoms": ["Zn 0.00 0.00 0.00", "As 1.15 -0.81 1.99", "As 1.15 -0.81 -1.99", "As 0.00 2.44 0.00", "As -2.30 -0.81 0.00", "Ga 0.02 -0.02 3.99", "Ga 3.44 -0.02 2.01", "Ga 1.16 -3.24 2.01", "Ga -1.14 3.28 1.97", "Ga 2.28 3.28 0.00", "Ga -3.47 -0.02 1.97", "Ga -2.33 -3.24 0.00", "Ga 1.16 -3.24 -2.02", "Ga 3.44 -0.02 -2.02", "Ga 0.02 -0.02 -3.99", "Ga -1.14 3.27 -1.98", "Ga -3.47 -0.02 -1.98"]}}, "run_times": ["r²SCAN relaxation of the host alone in the dipole's cell, with a search for lower electronic states, in our DFT code (576 atoms): 49 s on one H100.", "a search of a defect's sites and shapes, with the learned potential PET-MAD, 2 runs (576 atoms): 103 to 235 s each on 16 vCPUs (AMD EPYC, Intel Xeon).", "r²SCAN relaxation of the defect in the dipole's cell, with a search for lower electronic states, in our DFT code, 22 runs (576 atoms): 44 to 99 s each on one H200.", "relaxations with a learned potential, and not DFT, 8 runs (576 atoms): 4 to 10 s each on one shared H100.", "HSE06 single point of the defect in the dipole's cell, with a search for lower electronic states, in our DFT code, 4 runs (576 atoms): 87 to 101 s each on one H200.", "HSE06 single point of the host alone in the dipole's cell, with a search for lower electronic states, in our DFT code (576 atoms): 87 s on one H200.", "r²SCAN relaxation of carriers that the clean core traps, in the dipole's cell, with a search for lower electronic states, in our DFT code, 2 runs (576 atoms): 57 to 72 s each on one H200.", "HSE06 single point of carriers that the clean core traps, in the dipole's cell, with a search for lower electronic states, in our DFT code (576 atoms): 92 s on one H200.", "dielectric-dependent r²SCAN hybrid single point of the defect in the dipole's cell, with a search for lower electronic states, in our DFT code (576 atoms): 123 s on one H200.", "dielectric-dependent r²SCAN hybrid single point of the host alone in the dipole's cell, with a search for lower electronic states, in our DFT code (576 atoms): 120 s on one H200.", "r²SCAN relaxation of the host alone in the perfect supercell, with a search for lower electronic states, in our DFT code (576 atoms): 41 s on one H100.", "r²SCAN relaxation of the defect in the perfect supercell, with a search for lower electronic states, in our DFT code (576 atoms): 45 s on one H100.", "r²SCAN relaxation of the defect in the perfect supercell, with a search for lower electronic states, in our DFT code, 2 runs (576 atoms): 52 to 81 s each on one H200.", "HSE06 single point of the defect in the perfect supercell, with a search for lower electronic states, in our DFT code (576 atoms): 96 s on one H100.", "HSE06 single point of the host alone in the perfect supercell, with a search for lower electronic states, in our DFT code (576 atoms): 87 s on one H200.", "dielectric-dependent r²SCAN hybrid single point of the defect in the perfect supercell, with a search for lower electronic states, in our DFT code (576 atoms): 112 s on one H200.", "dielectric-dependent r²SCAN hybrid single point of the host alone in the perfect supercell, with a search for lower electronic states, in our DFT code (576 atoms): 114 s on one H200."]}